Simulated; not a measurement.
{"step": "NH2* + O* → NH* + OH*", "face": "Ir(111)", "about": "Part of a network of reactions for the thermal atomic layer deposition of Ir on itself. The slab was cut from the crystal at rev-vdW-DF2's lattice (a = 3.859 Å), and is 11.1 Å thick, with its lowest 67% of atoms held. In rev-vdW-DF2's tests of this slab with Cl, CO and an adatom, a finer k-mesh than the energies' moved an energy of adsorption by up to 0.02 eV (1.0%), a wider cell (where the site was the same) by 0.05 eV (2.3%), and more held layers by 0.06 eV (2.9%), where the percentages are of those energies' mean size.", "method": "Plane-wave PAW DFT in our DFT code. rev-vdW-DF2 made the structures and vibrations, from starts that learned potentials proposed, and r²SCAN+rVV10, optB88-vdW and RPBE are single points on those structures. optB88-vdW is close kin to rev-vdW-DF2, so their agreement shows little, and RPBE has no dispersion, so it binds large fragments too weakly. A star marks what is adsorbed. Each fragment is alone in its cell on a clean face, where a film that grows is crowded and rough. Energies are electronic, with no zero-point energy unless they say so. The slab is Ir96, with its lowest 64 atoms held, in a cell of 1.03 nm² by 27.5 Å, with a dipole correction. Its k-mesh is 2×2 shifted for structures and 3×3 shifted for energies, which are extrapolated from a Gaussian smearing of 0.2 eV. Each energy had a search for lower electronic states. rev-vdW-DF2's also tested for a magnet, and the other methods have spin only where it found one. Wavenumbers are with the slab held still, so by the reduced mass the stretch of a bond to one of its atoms is too low, by up to about half where that atom is much the lighter. Reactants and products are each at their lowest found, and apart, from runs that aren't among those timed here. Atoms count as bonded within 1.22 times the sum of their covalent radii plus 0.1 Å, and hollows of different stacking aren't told apart.", "search": "The learned potential PET-MAD began 18 scans and 40 guesses with the bonds half made, and refined the lowest, which it also tried at 24 other places. Another learned potential climbed from 32 copies of the lowest tops. DFT tried 2 of the lowest paths, and a lower one may exist. Moves between sites and conformers are taken to be faster than the step. One calculator jumped between all these structures, which is the likely cause of any warning on its trajectory's energy.", "known_errors": ["Against 15 barriers of small molecules on Ru, Rh, Ir and NiAl, derived from measurements (three are those of functionals that match molecular beams, one of them RPBE), the mean absolute error was 0.41 eV (46% of the mean size) in rev-vdW-DF2, 0.50 (55%) in r²SCAN+rVV10, 0.35 (39%) in optB88-vdW and 0.16 (18%) in RPBE. On average rev-vdW-DF2 put the 7 from the gas 0.56 eV (77%) too low, the 5 splittings on the surface 0.29 eV (31%) too low and the 3 recombinations 0.28 eV (22%) too high. In rev-vdW-DF2, 29 differences between them of over 0.2 eV (0.87 on average) were 58% off, and 86% had the right sign. So rev-vdW-DF2 missed our pass mark (0.2 eV and 25%, with differences under 50% off and 85% right in sign). RPBE met it. Trends between faces are barely tested. No measured case had a halogen, a precursor or a large ligand, or was on Mo or a silicide.", "A random 162 steps were searched again on PET-MAD alone, about three times as hard and from another seed. In rev-vdW-DF2 its top was over 0.1 eV lower (about 14% of a typical barrier) in 24, and that much higher in 11. Only 10 of the lower ones were converged saddles that lead to the products, and those were at most 0.5 eV lower.", "As a test of the program alone, VASP made r²SCAN+rVV10 single points on the same structures for 1099 steps of smaller fragments without spin. Its barriers differed from our DFT code's by a mean 0.004 eV (0.6% of their mean size), and by at most 0.03."], "outcome": "The top is a saddle that was converged on DFT's forces, with a negative curvature along its mode. DFT relaxations from its two sides gave the structures before and after it. Those could stop at 0.05 eV/Å, so either may be a shelf and no true minimum.", "top_above_the_reactants_eV": {"rev-vdW-DF2": 1.08, "r²SCAN+rVV10": 1.16, "optB88-vdW": 1.1, "RPBE": 1.09, "range": "0.08 eV, 7% of their mean size (0.08 eV without RPBE)"}, "reaction_energy_eV": {"rev-vdW-DF2": 0.04, "r²SCAN+rVV10": 0.04, "optB88-vdW": 0.06, "RPBE": 0.05, "range": "0.02 eV, of values near zero (0.02 eV without RPBE)", "signs": "agree"}, "rates": {"about": "By transition-state theory, at kT/h over the highest in free energy of the top and the two sides, with no tunnelling, diffusion or count of equivalent paths. Where two fragments meet, a constant is per site, and is to be multiplied by both coverages. The adsorbate's atoms vibrate harmonically on a rigid slab, with imaginary modes and those under 50 cm⁻¹ raised to that, which understates the entropy of what is loosely bound.", "°C": [200, 300, 400], "forward": {"rev-vdW-DF2_zero_point_change_to_the_top_eV": -0.15, "rev-vdW-DF2_prefactor_over_the_top_at_300_°C_per_s": "8.4e+12", "log10_rate_constant_per_s": {"rev-vdW-DF2": [3.0, 4.8, 6.0], "r²SCAN+rVV10": [2.2, 4.1, 5.4], "optB88-vdW": [2.8, 4.6, 5.9], "RPBE": [2.9, 4.7, 5.9], "range": [0.8, 0.7, 0.6], "range_without_RPBE": [0.8, 0.7, 0.6]}}, "backward": {"rev-vdW-DF2_zero_point_change_to_the_top_eV": -0.11, "rev-vdW-DF2_prefactor_over_the_top_at_300_°C_per_s": "5.7e+12", "log10_rate_constant_per_s": {"rev-vdW-DF2": [2.9, 4.7, 5.9], "r²SCAN+rVV10": [2.0, 3.9, 5.3], "optB88-vdW": [2.9, 4.6, 5.9], "RPBE": [2.8, 4.6, 5.8], "range": [0.9, 0.8, 0.6], "range_without_RPBE": [0.9, 0.8, 0.6]}}}, "in_rev-vdW-DF2": {"apart": {"NH2*": "N to 2 Ir", "O*": "O to 3 Ir", "NH*": "N to 3 Ir", "OH*": "O to 2 Ir"}, "along_the_path": {"before": {"eV_against_the_top_on_the_structures_mesh": -0.93, "parting_N1–H3_Å": 1.02, "forming_H3–O4_Å": 2.89, "bonded": "N to 2 Ir; O to 3 Ir"}, "top": {"eV_against_the_top_on_the_structures_mesh": 0.0, "parting_N1–H3_Å": 1.34, "forming_H3–O4_Å": 1.2, "bonded": "N to 2 Ir; O to 2 Ir"}, "after": {"eV_against_the_top_on_the_structures_mesh": -0.97, "parting_N1–H3_Å": 2.87, "forming_H3–O4_Å": 0.98, "bonded": "N to 3 Ir; O to 2 Ir"}}, "at_the_top": {"bonds_to_the_slab_Å": {"N1–Ir(s)": [2.03, 2.08], "O4–Ir(s)": [2.04, 2.12]}, "own_bonds_Å": {"N1–H2": 1.03, "N1–H3": 1.34, "H3–O4": 1.2}, "bader_charge_e": -0.93, "bader_charges_e": {"N1": -0.97, "H2": 0.38, "H3": 0.54, "O4": -0.88}, "work_function_eV": {"clean": 5.75, "with_it": 5.53}, "d_band_centre_of_the_bonded_atoms_when_clean_eV": -2.13, "largest_move_of_a_slab_atom_Å": 0.16, "wavenumbers_cm-1": "1316i 196 279 350 499 549 619 807 885 1271 1489 3333", "structure_Å": "N1 0.00 0.00 1.61; H2 -0.65 0.42 2.29; H3 0.72 -1.08 1.91; O4 1.42 -2.02 1.63; Ir(s) -0.78 -0.97 0.01; Ir(s) 0.73 1.29 0.15; Ir(s) 0.74 -3.33 0.11; Ir(s) 2.22 -1.08 0.01"}}, "run_times": ["a search for a fragment's poses with the learned potential PET-MAD (99 atoms): 102 s on 16 vCPUs (AMD EPYC).", "a search for a step's saddles with the learned potential PET-MAD (100 atoms): 811 s on 16 vCPUs (AMD EPYC).", "rev-vdW-DF2 search for a saddle and its ends in our DFT code, with the learned potential PET-MAD choosing the steps (100 atoms): 789 s on 16 vCPUs (AMD EPYC).", "rev-vdW-DF2 relaxation of a slab in our DFT code (96 atoms): 58 s on 16 vCPUs (AMD EPYC).", "rev-vdW-DF2 single point on a slab in our DFT code, with a search for lower electronic states, 3 runs (96 to 100 atoms): 30 to 523 s each on 16 vCPUs (AMD EPYC).", "r²SCAN+rVV10 single point on a slab in our DFT code, with a search for lower electronic states, 2 runs (96 to 100 atoms): 206 to 218 s each on 16 vCPUs (AMD EPYC).", "optB88-vdW single point on a slab in our DFT code, with a search for lower electronic states, 2 runs (96 to 100 atoms): 52 to 67 s each on 16 vCPUs (AMD EPYC).", "RPBE single point on a slab in our DFT code, with a search for lower electronic states, 2 runs (96 to 100 atoms): 39 to 68 s each on 16 vCPUs (AMD EPYC).", "searches for saddles and their ends with a learned potential, and not DFT (100 atoms): 12 s on one shared H100.", "rev-vdW-DF2 force constants of an adsorbate by finite differences in our DFT code (100 atoms): 461 s on 16 vCPUs (AMD EPYC)."]}